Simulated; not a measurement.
{"formula": "BaCaLaBiO6", "space_group": "P-1", "property": "refractive index and optical absorption", "method": {"name": "r²SCAN by independent particles, moved to HSE06's gap, without excitons, local fields, phonons or spin–orbit coupling", "program": "dft", "known_error": "In our tests on 54 crystals with direct gaps over 1.2 eV, it missed the refractive index measured below the gap by 3% on average, while Abbe numbers were about a quarter too high, and absorption near the edge was often only half the measured."}, "notes": ["If p, d or f levels of Bi form a band edge, spin–orbit coupling mixes them, which can brighten a weak or forbidden transition, though not one that parity forbids. r²SCAN misplaces the f levels of La, so the transitions from or to them are unreliable.", "The onsets share the error of HSE06's gap. In our tests on 150 semiconductors to which it gave 1 to 4 eV, HSE06 missed the measured gap by 0.3 eV on average, and was up to about 1 eV too narrow in ionic ones.", "The remaining notes are on the crystal's structure and ground state.", "The gap in r²SCAN is typically 20 to 30% too narrow, by our tests."], "structure": {"cell": {"a": 6.027, "b": 6.125, "c": 8.689, "alpha": 90.04, "beta": 90.36, "gamma": 90.19}, "sites": [["Ba", "2i", 0.0078, 0.5381, 0.7506], ["Ca", "2i", 0.4973, 0.0349, 0.7518], ["La", "1a", 0, 0, 0], ["La", "1h", 0.5, 0.5, 0.5], ["Bi", "1b", 0, 0, 0.5], ["Bi", "1e", 0.5, 0.5, 0], ["O", "2i", 0.116, 0.0067, 0.2673], ["O", "2i", 0.1803, 0.2868, 0.537], ["O", "2i", 0.2084, 0.3183, 0.9747], ["O", "2i", 0.2884, 0.8224, 0.5674], ["O", "2i", 0.3302, 0.7935, 0.9354], ["O", "2i", 0.4331, 0.5757, 0.2336]], "relaxed_in": "r²SCAN", "starting_structure": "a calculated one from the Materials Project"}, "values": {"refractive_index_at_long_wavelengths": 2.02, "electronic_permittivity": 4.08, "refractive_index_at_589_nm": 2.08, "refractive_index_at_589_nm_by_polarisation": {"at 50° from b": 2.06, "at 24° from c": 2.07, "at 44° from a": 2.11}, "birefringence_at_long_wavelengths": 0.043, "birefringence_at_589_nm": 0.046, "abbe_number": 23, "onset_of_direct_absorption_at_1_per_μm_eV": 3.95, "onset_above_band_gap_eV": 0.52, "onset_of_direct_absorption_at_10_per_μm_eV": 4.16, "direct_absorption_at_589_nm_per_μm": 0, "efficiency_of_an_ideal_solar_cell_0.5_μm_thick_by_direct_absorption_percent": 0.1}, "ground_state": {"method": "r²SCAN", "program": "dft", "energy_above_hull_meV_per_atom": 62, "magnetic_order": "none"}, "notes_on_the_results": {"notes": ["Every transition is moved up by 1.03 eV, which makes the least direct gap 3.81 eV, as in HSE06. The band gap in HSE06 is 3.43 eV, and without phonons nothing is absorbed between the two.", "The transition across r²SCAN's least direct gap, at Γ, is forbidden or nearly so: its Kane energy 2|p|²/m is under 0.01 eV. The first transition at that point whose mean Kane energy is 1 eV or more lies 0.52 eV higher.", "The polarisations' onsets lie close together: their spread, from where one reaches 1 per μm to where all do, is 0.03 eV.", "Up to 11 eV, the mean ε₂, smoothed by 0.1 eV, has peaks of 3.9 at 4.7 eV and 6.9 at 7.7 eV.", "The remaining notes are on the crystal's structure and ground state.", "Another structure of this formula, one from the Materials Project in space group P4_2/nnm, lies 45 meV per atom below the crystal."]}, "run_times": {"this_property": ["HSE06 single point with band energies (20 atoms, 32 k-points, bands at 1 k-point): 26 s on 16 vCPUs (AMD EPYC).", "r²SCAN single point with independent-particle optics (20 atoms, 60 k-points, 192 bands, k·p interpolation between the k-points): 37 s on 16 vCPUs (AMD EPYC).", "r²SCAN single point with independent-particle optics (20 atoms, 60 k-points, 1 k-point for the optics, 78 empty bands): 19 s on 16 vCPUs (AMD EPYC).", "Together these used 22 vCPU-minutes."]}}